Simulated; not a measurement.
{"formula": "Hf4Bi2SbAs", "space_group": "P-3m1", "property": "electric field gradients and quadrupole couplings", "method": {"name": "r²SCAN", "program": "dft", "known_error": "In our tests on 74 crystals, 83 quadrupole couplings of various elements lay typically 10% from the measured ones, and within 25% four times in five, though small ones can be far off."}, "notes": ["The gradients are for atoms at rest. Vzz is the tensor's principal value of largest size. A coupling is the size of eQVzz/h, for the isotope's tabulated quadrupole moment Q (Stone, IAEA, INDC(NDS)-0833, 2021, and for Bi arXiv:2503.19488). A site's number counts its element's sites in the structure's order. The gradients are calculated with harder PAW data than usual, which can change the gradients at elements other than Bi by about a tenth.", "Spin–orbit coupling is left out, which can move the gradients at and beside Hf, Bi and Sb. In our tests it moved some heavy elements' by next to nothing, and Bi's in Bi₂Se₃ by over half."], "caution": "Some of these results are doubtful; see the notes after them.", "values": {"sites": {"Hf1": {"Vzz_1e21_V_per_m2": -4.76, "asymmetry": 0.0, "isotope": "177Hf", "quadrupole_coupling_size_MHz": 388, "highest_NQR_line_MHz": 83.1}, "Hf2": {"Vzz_1e21_V_per_m2": -5.98, "asymmetry": 0.0, "isotope": "177Hf", "quadrupole_coupling_size_MHz": 487, "highest_NQR_line_MHz": 104}, "Bi": {"Vzz_1e21_V_per_m2": -7.09, "asymmetry": 0.0, "Vzz_axis": "along c", "isotope": "209Bi", "quadrupole_coupling_size_MHz": 72.4, "highest_NQR_line_MHz": 12.1}, "Sb": {"Vzz_1e21_V_per_m2": 2.88, "asymmetry": 0.0, "isotope": "121Sb", "quadrupole_coupling_size_MHz": 37.9, "highest_NQR_line_MHz": 11.4}, "As": {"Vzz_1e21_V_per_m2": 0.2, "asymmetry": 0.0, "isotope": "75As", "quadrupole_coupling_size_MHz": 1.49, "highest_NQR_line_MHz": 0.743}}}, "structure": {"cell": {"a": 4.03, "c": 13.49}, "sites": [["Hf", "2d", "1/3", "2/3", 0.12], ["Hf", "2d", "1/3", "2/3", 0.4027], ["Bi", "2d", "1/3", "2/3", 0.7412], ["Sb", "1a", 0, 0, 0], ["As", "1b", 0, 0, 0.5]], "relaxed_in": "r²SCAN", "starting_structure": "a calculated one from the Open Quantum Materials Database"}, "ground_state": {"method": "r²SCAN", "program": "dft", "energy_above_hull_meV_per_atom": 52, "magnetic_order": "none"}, "notes_on_the_results": {"notes": ["By Löwdin's projections, Bi's p orbital along the axis of Vzz holds 1.27 electrons, and the two across it 1.21 each on average. These counts move charge from anions to cations, so they compare only between sites with like neighbours, and to about 0.03 electron. In our tests an imbalance of under 0.2 electron followed the gradient poorly.", "At Hf1, Hf2, Sb and As, a coarser mesh of k-points may change the gradient by up to a quarter, or by 0.04 × 10²¹ V/m² where it is small."]}, "run_times": {"this_property": ["r²SCAN single point with electric field gradients, 2 runs (8 atoms, 800 eV cutoff): 36 s (1,215 k-points) and 62 s (2,178 k-points) on 16 vCPUs (AMD EPYC).", "r²SCAN single point (8 atoms, 576 k-points): 1.8 min on 4 vCPUs (Intel Xeon).", "Together these used 33 vCPU-minutes."]}}